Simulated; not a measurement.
{"formula": "Tl3Ce2NpSe6", "space_group": "C2/m", "property": "effective masses", "method": {"name": "r²SCAN+rVV10 without spin–orbit coupling or phonons, as the bare bands' conductivity masses, averaged over each edge's carriers at 300 K", "program": "The DFT code and BoltzTraP2 26.3.1"}, "notes": ["A carrier's mass is the harmonic mean over directions.", "The distance to the next band is the least at one k-point, among the states within 0.1 eV of the edge.", "A density-of-states mass is that of one band with both spins which would hold as many carriers.", "The moments are held in their order, which a real crystal may have lost at 300 K. Another order, even of nearly the same energy, can halve or double a heavy mass.", "Values are capped at 50 mₑ. A heavier mass is only rough, and the interpolation's noise can make it far too light.", "In reality an actinide's 5f bands are much changed by spin–orbit coupling and by correlation, which are left out, so the figures for any edge that is made of them are only a rough guide.", "Coordinates of k are in the reciprocal axes of the conventional cell.", "The remaining notes are on the crystal's structure and ground state.", "r²SCAN leaves the 4f electron of trivalent Ce at the Fermi level, which can make an insulator a metal. A partly filled 4f shell has several states in r²SCAN, and a calculation can end in one that is up to 0.1 eV per atom above the lowest.", "A partly filled 5f shell has several states in r²SCAN, and a calculation can end in one that is up to 0.1 eV per atom above the lowest, with another gap and another ranking of the magnetic orders.", "The ground state's moments on neptunium are the spins alone, without the orbital moments that spin–orbit coupling brings. The real moments on neptunium, and their order, may be quite different, or they may vanish.", "r²SCAN puts the filled 5f levels of neptunium too high and the empty ones too low, so the real gap may be much wider than r²SCAN's.", "With spin–orbit coupling a gap in r²SCAN+rVV10 is usually too narrow, so it needn't be nearer the real one than the gap without.", "r²SCAN+rVV10 can choose the wrong magnetic order, or give one to a crystal that really has none."], "caution": "Some of these results are doubtful; see the notes after them.", "values": {"electron_mass_mₑ": 13, "electron_masses_by_direction_mₑ": {"at 6° from a": 11, "along b": 14, "at 6° from the normal to the ab plane": 17}, "electron_density_of_states_mass_mₑ": 13, "effective_density_of_conduction_states_at_300_K_per_cm3": 1.1e+21, "conduction_bottom_at": "near k = (0.42, 0, −0.37)", "distance_to_the_next_conduction_band_of_its_spin_eV": 0.0, "distance_to_the_conduction_bottom_of_the_other_spin_eV": 0.39, "hole_mass_mₑ": "over 50", "hole_masses_by_direction_mₑ": {"along b": "over 50", "along a": "over 50", "normal to the ab plane": "over 50"}, "hole_density_of_states_mass_mₑ": 17, "effective_density_of_valence_states_at_300_K_per_cm3": 1.7e+21, "valence_top_at": "Γ", "distance_to_the_next_valence_band_of_its_spin_eV": 0.0, "distance_to_the_valence_top_of_the_other_spin_eV": 0.74}, "structure": {"cell": {"a": 7.47, "b": 12.939, "c": 8.018, "beta": 108.1}, "sites": [["Tl", "2a", 0, 0, 0], ["Tl", "4g", 0, 0.3329, 0], ["Ce", "4h", 0, 0.1666, 0.5], ["Np", "2d", 0, 0.5, 0.5], ["Se", "4i", 0.2413, 0, 0.7126], ["Se", "8j", 0.2354, 0.3352, 0.7114]], "relaxed_in": "r²SCAN+rVV10", "starting_structure": "a calculated one from the Alexandria database"}, "ground_state": {"method": "r²SCAN+rVV10", "program": "dft", "energy_above_hull_meV_per_atom": 0, "magnetic_order": "ferromagnetic", "kind_of_order_is_decided_in_this_method": false}, "notes_on_the_results": {"notes": ["The conduction band comes within 0.02 eV of its bottom at a point near k = (0.16, 0, −0.24) too.", "The valence band comes within 0.02 eV of its top at a point near k = (0.16, 0, −0.24) too.", "Holes, whose edge lies at Γ: 67 mₑ along b, 69 along a and 2200 normal to the ab plane, with a harmonic mean of 100. Their band comes within 0.02 eV of that edge at a point near k = (0.16, 0, −0.24), where the gap counts as direct. Their density-of-states mass, that of one band with both spins which would hold as many carriers as all their valleys do, is 16.9 mₑ. At the edge's own wavevector, the next band of its spin lies 0.08 eV lower. Among the states within 0.1 eV of the edge, that vertical distance falls to zero. The other spin's edge lies about 0.74 eV lower.", "HSE06 puts the conduction bottom at zone-boundary point k = (0.5, 0.5, −0.5), so the electrons' masses may differ from these.", "HSE06 puts the valence top at zone-boundary point k = (0, 0, 0.5), so the holes' masses may differ from these.", "The gap of these bands, 0.88 eV, is well under HSE06's, 2.01, so their edges may be other states than the real ones, or have other shapes.", "The conduction band may be cerium's 4f, which r²SCAN misplaces.", "The remaining notes are on the crystal's structure and ground state.", "The magnetic order is undecided, since the lowest states are too close to rank with confidence."], "on_the_method": {"known_error": "We have no test on magnets or on bands as narrow as its electrons' and holes', whose masses depend strongly on the functional, and whose real carriers often hop as small polarons."}}, "run_times": {"this_property": ["r²SCAN+rVV10 single point with band energies, 7 runs (12 atoms, 108 k-points, spin-polarised): from 57 s (bands at 2 k-points) to 8.1 min (bands at 320 k-points) on 16 vCPUs, summing to 24 min.", "BoltzTraP2, band interpolation and Boltzmann transport (12 atoms, 13 bands, 648 irreducible k-points): 30 s on 4 vCPUs (AMD EPYC).", "Together these used 6.5 vCPU-hours."]}}